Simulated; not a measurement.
{"formula": "RuRh5Ga6", "space_group": "Immm", "property": "electric field gradients and quadrupole couplings", "method": {"name": "r²SCAN", "program": "dft", "known_error": "In our tests on 74 crystals, 83 quadrupole couplings of various elements lay typically 10% from the measured ones, and within 25% four times in five, though small ones can be far off."}, "notes": ["The gradients are for atoms at rest. Vzz is the tensor's principal value of largest size. A coupling is the size of eQVzz/h, for the isotope's tabulated quadrupole moment Q (Stone, IAEA, INDC(NDS)-0833, 2021). A site's number counts its element's sites in the structure's order."], "caution": "Some of these results are doubtful; see the notes after them.", "structure": {"cell": {"a": 4.238, "b": 6.008, "c": 12.717}, "sites": [["Ru", "2a", 0, 0, 0], ["Rh", "2d", 0.5, 0, 0.5], ["Rh", "4i", 0, 0, 0.3334], ["Rh", "4j", 0.5, 0, 0.1697], ["Ga", "4h", 0, 0.2533, 0.5], ["Ga", "8l", 0, 0.2483, 0.1654]], "relaxed_in": "r²SCAN", "starting_structure": "a calculated one from the Alexandria database"}, "values": {"sites": {"Ru": {"Vzz_1e21_V_per_m2": null}, "Rh1": {"Vzz_1e21_V_per_m2": null}, "Rh2": {"Vzz_1e21_V_per_m2": null}, "Rh3": {"Vzz_1e21_V_per_m2": null}, "Ga1": {"Vzz_1e21_V_per_m2": 1.38, "asymmetry": 0.9, "Vzz_axis": "along c", "isotope": "69Ga", "quadrupole_coupling_size_MHz": 5.7, "highest_NQR_line_MHz": 3.21}, "Ga2": {"Vzz_1e21_V_per_m2": -1.2, "asymmetry": 0.08, "Vzz_axis": "along its bonds to Rh and Ru", "isotope": "69Ga", "quadrupole_coupling_size_MHz": 4.98, "highest_NQR_line_MHz": 2.49}}}, "ground_state": {"method": "r²SCAN", "program": "dft", "energy_above_hull_meV_per_atom": 0, "magnetic_order": "none"}, "notes_on_the_results": {"notes": ["In 10²¹ V/m², Vzz comes out as +0.62 (asymmetry 0.74) at Ru, −0.72 (asymmetry 0.92) at Rh1, −0.33 (asymmetry 0.83) at Rh2 and +0.53 (asymmetry 0.10) at Rh3. That isn't given as a value, since it changes much with the k-points.", "By Löwdin's projections, Ga1's p orbital along the axis of Vzz holds 0.71 electrons, and the two across it 0.72 each on average; Ga2's p orbital along the axis of Vzz holds 0.72 electrons, and the two across it 0.72 each on average. These counts move charge from anions to cations, so they compare only between sites with like neighbours, and to about 0.03 electron. In our tests an imbalance of under 0.2 electron followed the gradient poorly.", "Where the asymmetry is near 1, Vzz's sign and axis say little."]}, "run_times": {"this_property": ["r²SCAN single point with electric field gradients (12 atoms, 1,125 k-points): 17 s on 16 vCPUs (AMD EPYC).", "r²SCAN single point with electric field gradients (12 atoms, 540 k-points): 32 s on 4 vCPUs (AMD EPYC).", "r²SCAN single point (12 atoms, 540 k-points): 44 s on 4 vCPUs (AMD EPYC).", "Together these used 9.6 vCPU-minutes."]}}